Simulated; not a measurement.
{"formula": "Ti2AgAl", "space_group": "P4/mmm", "property": "altermagnetism and spin splitting", "method": {"name": "r²SCAN", "program": "dft", "known_error": "Its classing of a given order agreed with a second analysis for all 137 antiferromagnets in our tests, so it is as sure as the calculated order and structure."}, "notes": ["The remaining notes are on the crystal's structure and ground state.", "r²SCAN can give a metal moments that are too large, or that the real one lacks, and can choose the wrong order."], "caution": "The crystal's structure or ground state is in some doubt; see the notes after the results.", "values": {"is_altermagnet": false, "largest_spin_moment_within_a_sphere_μB": 0.75}, "structure": {"cell": {"a": 2.854, "c": 8.147}, "sites": [["Ti", "2g", 0, 0, 0.258], ["Ag", "1c", 0.5, 0.5, 0], ["Al", "1d", 0.5, 0.5, 0.5]], "relaxed_in": "r²SCAN", "starting_structure": "a calculated one from the Alexandria database"}, "ground_state": {"method": "r²SCAN", "program": "dft", "energy_above_hull_meV_per_atom": 51, "magnetic_order": "antiferromagnetic", "kind_of_order_is_decided_in_this_method": false}, "notes_on_the_results": {"notes": ["In the calculated order, spins are parallel out to 4.04 Å, and opposed in all of the Ti–Ti pairs at 4.20 Å and in none at 4.87 Å. The real crystal's pattern can be another.", "It isn't an altermagnet, since a translation takes one spin's atoms to the other's, which makes the two spins' bands the same at every k-point. None of the orders that were searched is one.", "The remaining notes are on the crystal's structure and ground state.", "The magnetic order is undecided, since the lowest states are too close to rank with confidence."]}}